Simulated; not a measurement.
{"formula": "Cs2Ag2Cd", "space_group": "R-3m", "property": "electric field gradients and quadrupole couplings", "method": {"name": "r²SCAN+rVV10", "program": "dft", "known_error": "These runs use the DFT code's usual PAW data, as the ground state did."}, "notes": ["The gradients are for atoms at rest. Vzz is the tensor's principal value of largest size. A coupling is the size of eQVzz/h, for the isotope's tabulated quadrupole moment Q (Stone, IAEA, INDC(NDS)-0833, 2021).", "The gradients are those of the magnetic state, whose order, uneven filling of the orbitals or slight distortion can give a site a gradient or an asymmetry that the structure's symmetry forbids. Where it makes a site's atoms differ, the largest is given. An NQR line leaves out the hyperfine field of that order, which would split it."], "caution": "Some of these results are doubtful; see the notes after them.", "structure": {"cell": {"a": 4.863, "c": 33.589}, "sites": [["Cs", "6c", 0, 0, 0.4248], ["Ag", "6c", 0, 0, 0.3231], ["Cd", "3a", 0, 0, 0]], "relaxed_in": "r²SCAN+rVV10", "starting_structure": "a guess, made by putting other elements into another crystal's structure, and relaxing or resizing it with learned potentials"}, "values": {"sites": {"Cs": {"Vzz_1e21_V_per_m2": -5.62, "asymmetry": 0.0, "Vzz_axis": "along c (towards a neighbouring Ag)", "isotope": "133Cs", "quadrupole_coupling_size_MHz": 0.466, "highest_NQR_line_MHz": 0.1}, "Ag": {"Vzz_1e21_V_per_m2": 11.8, "asymmetry": 0.0}, "Cd": {"Vzz_1e21_V_per_m2": 17.3, "asymmetry": 0.0}}}, "ground_state": {"method": "r²SCAN+rVV10", "program": "dft", "energy_above_hull_meV_per_atom": 31, "magnetic_order": "ferromagnetic", "kind_of_order_is_decided_in_this_method": false}, "notes_on_the_results": {"notes": ["At Ag and Cd, a coarser mesh of k-points may change the gradient by up to a quarter, or by 0.04 × 10²¹ V/m² where it is small.", "The remaining notes are on the crystal's structure and ground state.", "The magnetic order is undecided, since no order with opposed spins was tried. DFT often gives a metal weak moments that the real one lacks, so this one's may not be real."]}, "run_times": {"this_property": ["r²SCAN+rVV10 single point with electric field gradients (5 atoms, 2,646 k-points, spin-polarised): 67 s on 16 vCPUs (Intel Xeon).", "r²SCAN+rVV10 single point with electric field gradients on a coarser k-mesh as a check (5 atoms, 968 k-points, spin-polarised): 2.9 min on 4 vCPUs (Intel Xeon).", "Together these used 29 vCPU-minutes."]}}